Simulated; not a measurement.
{"formula": "LiBiInO4", "space_group": "Imma", "property": "relaxed structure and formation energy", "method": {"name": "r²SCAN", "program": "dft", "known_error": "On oxides and halides in our tests, it missed measured formation enthalpies by 0.07 eV per atom and volumes by 1% on average. Its competing phases and elements may have used any of our builds. Put on one zero, their energies agreed within 0.13 meV per atom in nine of ten, but about one magnetic run in fifty ended in another state."}, "notes": ["A learned potential took the relaxation's first steps, and DFT finished it. No distortion of lower symmetry was looked for, except any that an order of spins or orbitals brings, so the crystal may be unstable against one.", "The values with spin–orbit coupling rest on a further run, with no atom moved. All the others leave it out. In our tests on four compounds of Pb, formation energies lay 0.12 eV per atom below measured enthalpies on average without the coupling, and 0.03 below with it.", "The hull is built from a list of measured and predicted phases of these elements, in the same method. Most of those were relaxed by a learned potential and then loosely by DFT, which in a few left the potential's cell as it was.", "Without spin–orbit coupling, which lowers free atoms of Tl, Pb, Bi and Po, the cohesive energy is too high.", "The states at the Fermi level are averaged over about 0.1 eV.", "A label such as O1 counts that element's sites, in the structure's order.", "The formation energy is relative to bcc Li, rhombohedral Bi, tetragonal In and O₂ molecules.", "Our list of phases has no other structure of this formula, so none was compared."], "caution": "Some of these results are doubtful; see the notes after them.", "values": {"formation_energy_eV_per_atom": -1.486, "energy_above_hull_meV_per_atom": 127, "cohesive_energy_eV_per_atom": 4.0, "band_gap_eV": 0.0, "states_at_fermi_level_per_eV_per_atom": 0.27, "unenhanced_sommerfeld_coefficient_mJ_per_K2_per_mol_of_atoms": 0.63, "density_g_per_cm3": 6.56, "volume_Å3_per_atom": 14.27, "magnetic_order": "none", "formation_energy_with_spin_orbit_eV_per_atom": -1.417, "band_gap_with_spin_orbit_eV": 0.0, "states_at_fermi_level_with_spin_orbit_per_eV_per_atom": 0.27, "dimensions_of_bonding": 3, "is_polar": false, "nearest_neighbours_Å": {"Li–O": 2.09, "In–O": 2.18, "Bi–O": 2.23}, "neighbours": {"Li": "4 O (2 at 2.09 and 2 at 2.29 Å) [LiO₄ tetrahedron, angles 108 to 114°]", "Bi": "6 O (2 at 2.23 and 4 at 2.25 Å) [BiO₆ octahedron, angles 82 to 98°]", "In": "6 O (4 at 2.18 and 2 at 2.23 Å) [InO₆ octahedron, angles 86 to 94°]", "O1": "2 In at 2.18 Å, 1 Bi at 2.23 Å and 1 Li at 2.29 Å", "O2": "1 Li at 2.09 Å, 1 In at 2.23 Å and 2 Bi at 2.25 Å"}, "shortest_distances_of_other_pairs_Å": {"In–In": 3.19, "Bi–In": 3.27, "Bi–Bi": 3.41, "Li–In": 3.77, "Li–Bi": 3.79, "Li–Li": 3.96}, "lowest_mixture_of_other_formulas": [{"formula": "Li3BiO4", "space_group": "P4_2/mnm", "share_of_atoms": 0.381, "formation_energy_eV_per_atom": -1.675, "structure_is_from": "the Materials Project"}, {"formula": "In2O3", "space_group": "Ia-3", "share_of_atoms": 0.357, "formation_energy_eV_per_atom": -1.851, "structure_is_from": "the Materials Project"}, {"formula": "Bi4O7", "space_group": "P-1", "share_of_atoms": 0.262, "formation_energy_eV_per_atom": -1.197, "structure_is_from": "the Materials Project"}], "energy_above_that_mixture_meV_per_atom": 127}, "structure": {"cell": {"a": 6.387, "b": 6.821, "c": 9.173}, "sites": [["Li", "4e", 0, 0.25, 0.6223], ["Bi", "4a", 0, 0, 0], ["In", "4c", 0.25, 0.25, 0.25], ["O", "8h", 0, 0.0319, 0.2418], ["O", "8i", 0.2306, 0.25, 0.0076]], "relaxed_in": "r²SCAN", "before_relaxation": {"source": "a calculated one from the Alexandria database", "space_group": "Imma", "cell": {"a": 6.488, "b": 6.846, "c": 9.304}, "sites": [["Li", "4e", 0, 0.25, 0.624], ["Bi", "4a", 0, 0, 0], ["In", "4c", 0.25, 0.25, 0.25], ["O", "8h", 0, 0.0295, 0.2418], ["O", "8i", 0.233, 0.25, 0.0079]]}}, "notes_on_the_results": {"notes": ["Through its 4 O, Li shares corners with 6 Bi and 6 In. Through its 6 O, Bi shares edges with 2 Bi and 4 In, and corners with 6 Li. Through its 6 O, In shares edges with 4 Bi and 2 In, and corners with 6 Li.", "No moments survive from a start with parallel spins.", "It has no gap, as the valence and conduction bands overlap, by at least 0.28 eV.", "With spin–orbit coupling it has no gap, as the valence and conduction bands overlap by at least 0.27 eV. Without it there is none, as they overlap by at least 0.28 eV. The two overlaps come from different k-points, so a change in them needn't all be the coupling's.", "By the formula's charges, its Bi has a partly filled s shell, so in the real crystal those ions may split into two valences and open a gap. In our tests BaBiO₃, SrBiO₃ and BiO₂ were metals with one Bi site, but had gaps in lower forms with two."]}, "run_times": {"relaxation_and_ground_state": ["The learned potential PET-MAD, first guess at the structure, which DFT may not use (14 atoms): 14 s on 4 vCPUs (AMD EPYC).", "r²SCAN single point, 3 runs (14 atoms): from 11 s (108 k-points, light settings) to 29 s (48 k-points, spin-polarised) on 4 vCPUs (Intel Xeon), summing to 58 s.", "r²SCAN single point (14 atoms, 8×8×8 k-mesh): 8 s on 16 vCPUs (Intel Xeon).", "r²SCAN relaxation (14 atoms, 192 k-points, 6 steps): 9 s on 16 vCPUs (Intel Xeon).", "r²SCAN single point with band energies, 2 runs (14 atoms, 6×6×6 k-mesh): 12 s (bands at 188 k-points) and 28 s (bands at 596 k-points) on 16 vCPUs (Intel Xeon).", "r²SCAN single point with band energies (14 atoms, 6×6×6 k-mesh, bands at 9 k-points): 21 s on 4 vCPUs (Intel Xeon).", "r²SCAN single point with density of states (14 atoms, 5×5×5 k-mesh, 10×10×10 k-mesh for the density of states): 10 s on 16 vCPUs (Intel Xeon).", "r²SCAN+SOC single point with density of states (14 atoms, 5×5×5 k-mesh, 10×10×10 k-mesh for the density of states): 38 s on 16 vCPUs (Intel Xeon).", "r²SCAN+SOC single point with band energies (14 atoms, 5×5×5 k-mesh, bands at 12 k-points): 13 s on 16 vCPUs (Intel Xeon).", "Together these used 38 vCPU-minutes."]}}